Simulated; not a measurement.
{"formula": "Y3Ni7B2", "space_group": "P6_3/mmc", "property": "plasma frequency and Fermi velocity", "method": {"name": "r²SCAN", "program": "The DFT code and BoltzTraP2 26.3.1", "known_error": "In our tests on 28 metals, its plasma frequencies missed the measured ones by 13% in the median and were mostly too high, most of all in the magnets Fe and FeSn, at 1.7 and 2.6 times the measured."}, "notes": ["BoltzTraP2 interpolated the bands from 148 irreducible k-points. The sums over the Fermi surface are at 300 K, without spin–orbit coupling. The plasma frequency is Drude's, unscreened. All electrons are taken to have one mean free path λ, which isn't calculated. Correlations that make electrons heavier are left out."], "structure": {"cell": {"a": 5.06, "c": 14.189}, "sites": [["Y", "2c", "1/3", "2/3", 0.25], ["Y", "4f", "1/3", "2/3", 0.0318], ["Ni", "2a", 0, 0, 0], ["Ni", "12k", 0.1652, 0.3304, 0.6498], ["B", "2b", 0, 0, 0.25], ["B", "2d", "1/3", "2/3", 0.75]], "relaxed_in": "r²SCAN", "starting_structure": "a calculated one from the Materials Project"}, "values": {"plasma_frequency_eV": 2.52, "rms_fermi_velocity_1e5_m_per_s": 2.5, "resistivity_times_mean_free_path_1e-16_ohm_m2": 21.1, "lowest_plasma_frequency_eV": 2.38, "highest_plasma_frequency_eV": 2.77, "resistivity_times_mean_free_path_along_best_axis_1e-16_ohm_m2": 19.7, "resistivity_times_mean_free_path_along_worst_axis_1e-16_ohm_m2": 21.9}, "ground_state": {"method": "r²SCAN", "program": "dft", "energy_above_hull_meV_per_atom": 0, "magnetic_order": "none"}, "notes_on_the_results": {"notes": ["The plasma frequency is 2.38 eV in the ab plane and 2.77 along c, with a root mean square of 2.52. On their own k-mesh, these sums have 0.51 states per eV and atom at the Fermi level.", "The resistivity times λ is 21.9 × 10⁻¹⁶ Ω m² in the ab plane and 19.7 along c, with a harmonic mean of 21.1."]}, "run_times": {"this_property": ["r²SCAN single point with band energies, 5 runs (24 atoms, 192 k-points): from 16 s (bands at 63 k-points) to 53 s (bands at 320 k-points) on 16 vCPUs (AMD EPYC), summing to 2.8 min.", "BoltzTraP2, band interpolation and Boltzmann transport, 3 runs (24 atoms): from 3 s (14 bands, 63 irreducible k-points) to 4 s (15 bands, 36 irreducible k-points) on 4 vCPUs (AMD EPYC), summing to 10 s.", "Together these used 45 vCPU-minutes."]}}